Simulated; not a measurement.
{"formula": "CsKAs2P", "space_group": "Fmmm", "property": "band gap", "method": {"name": "HSE06, without phonons or spin–orbit coupling, but for the values that name the coupling", "program": "dft", "known_error": "In our tests on 27 semiconductors to which it gave under 1 eV, HSE06 missed the measured gap by 0.2 eV on average."}, "notes": ["Coordinates of k are in the reciprocal axes of the conventional cell."], "values": {"band_gap_eV": 0.94, "gap_type": "indirect", "valence_top_at": "zone-boundary point k = (0, 1, 0)", "conduction_bottom_at": "zone-boundary point k = (0, 1, 1)", "least_direct_gap_eV": 1.02, "least_direct_gap_at": "zone-boundary point k = (0, 1, 0)", "band_gap_with_spin_orbit_eV": 0.93}, "structure": {"cell": {"a": 8.434, "b": 9.911, "c": 16.138}, "sites": [["Cs", "8f", 0.25, 0.25, 0.25], ["K", "8h", 0, 0.2462, 0], ["As", "16n", 0.237, 0, 0.4258], ["P", "8i", 0, 0, 0.3586]], "relaxed_in": "r²SCAN+rVV10", "starting_structure": "a calculated one from the Open Quantum Materials Database"}, "ground_state": {"method": "r²SCAN+rVV10", "program": "dft", "energy_above_hull_meV_per_atom": 19, "band_gap_eV": 0.61, "magnetic_order": "none"}, "notes_on_the_results": {"notes": ["The gap with spin–orbit coupling is HSE06's, less the 0.01 eV that the coupling takes from the gap in r²SCAN on this structure."]}, "run_times": {"this_property": ["HSE06 single point with band energies (10 atoms, 63 k-points, bands at 9 k-points): 40 s on 16 vCPUs (Intel Xeon).", "r²SCAN single point, 2 runs (10 atoms): 9 s (32 k-points) and 18 s (128 k-points) on 4 vCPUs (Intel Xeon).", "r²SCAN single point with band energies (10 atoms, 75 k-points, bands at 88 k-points): 14 s on 16 vCPUs (Intel Xeon).", "r²SCAN single point with band energies, 2 runs (10 atoms, 75 k-points): 15 s (bands at 10 k-points) and 17 s (bands at 17 k-points) on 4 vCPUs (Intel Xeon).", "r²SCAN+SOC single point with band energies (10 atoms, 63 k-points, with a search for the band edges over many further k-points): 10 s on 16 vCPUs (AMD EPYC).", "Together these used 21 vCPU-minutes.", "Of these, the runs added for a study of the band edges with spin–orbit coupling (methods run: r²SCAN, r²SCAN+SOC) used 10 vCPU-minutes.", "A calculation may also rest on runs that weren't added for it."]}}